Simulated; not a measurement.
{"fragment": "Al(CH3CH(CH3)O)(CH3)", "formula": "AlC4H10O", "face": "Al₃Ti(110)", "about": "Part of a network of reactions for the thermal atomic layer deposition of Al3Ti on itself. The slab was cut from the crystal at rev-vdW-DF2's lattice (a = 3.833, c = 8.610 Å), and is 8.1 Å thick, with its lowest 57% of atoms held and Al outermost. In rev-vdW-DF2 it had the lowest surface energy of 23 endings of 9 low-index faces that aren't polar, each in its smallest cell, at chemical potentials midway between those of the film's equilibria with its two neighbouring solids. In rev-vdW-DF2's tests of this slab with Cl, CO and an adatom, a finer k-mesh than the energies' moved an energy of adsorption by up to 0.03 eV (1.9%), a wider cell (where the site was the same) by 0.007 eV (0.5%), and more held layers by 0.07 eV (4.5%), where the percentages are of those energies' mean size.", "method": "Plane-wave PAW DFT. rev-vdW-DF2 made the structures and vibrations, from starts that learned potentials proposed, and r²SCAN+rVV10, optB88-vdW and RPBE are single points on those structures. optB88-vdW is close kin to rev-vdW-DF2, so their agreement shows little, and RPBE has no dispersion, so it binds large fragments too weakly. A star marks what is adsorbed. Each fragment is alone in its cell on a clean face, where a film that grows is crowded and rough. Energies are electronic, with no zero-point energy unless they say so. The slab is Al66Ti18, with its lowest 48 atoms held, in a cell of 1.40 nm² by 25 Å, with a dipole correction. Its k-mesh is 2×2 shifted for structures and 3×3 shifted for energies, which are extrapolated from a Gaussian smearing of 0.2 eV. Each energy had a search for lower electronic states. rev-vdW-DF2's also tested for a magnet, and the other methods have spin only where it found one. Free molecules and solids were relaxed in rev-vdW-DF2 too, in cells and meshes of their own, and each method has one cutoff for them and the slab. Atoms count as bonded within 1.22 times the sum of their covalent radii plus 0.1 Å, and hollows of different stacking aren't told apart. Wavenumbers are with the slab held still, so by the reduced mass the stretch of a bond to one of its atoms is too low, by up to about half where that atom is much the lighter.", "search": "The learned potential PET-MAD relaxed 112 starts, which were made by docking it at random sites. It then tried 96 changes to the lowest. Another learned potential relaxed 144 more starts. DFT relaxed 5 of the proposed structures.", "known_errors": ["Against 9 binding energies of H, O and small molecules on Ru, Rh and Ir, derived from measurements, the mean absolute error was 0.33 eV (29% of the mean size) in rev-vdW-DF2, 0.49 (43%) in r²SCAN+rVV10, 0.33 (29%) in optB88-vdW and 0.29 (25%) in RPBE. In rev-vdW-DF2, all of them were too strong. RPBE's error is mostly that of NH₃ and two alkanes, which it binds too weakly or not at all. In rev-vdW-DF2, 7 differences between them of over 0.2 eV (0.61 on average) were 25% off, and 100% had the right sign. So rev-vdW-DF2 missed our pass mark (0.2 eV and 25%, with differences under 50% off and 85% right in sign). Trends between faces are barely tested. No measured case had a halogen, a precursor or a large ligand, or was on Mo or a compound.", "In all 26 whole reactions that were checked against tabulated enthalpies (of metal halides, carbonyls and RuO₄), all four methods put the way from the gaseous precursor to the film too far uphill, by a mean 1.6 to 1.9 eV a molecule (47% to 57% of the mean size). Their spread doesn't show this error, and how it's shared among the steps is unknown.", "A random 75 early fragments were searched again, about three times as hard and from another seed. In rev-vdW-DF2 that found a state over 0.1 eV lower (3% of a mean formation energy) in 6 of them, by at most 0.8 eV. The larger ones among them had had about 50 to 65 starts on PET-MAD, where later ones have 112."], "formation_energy_eV": {"reaction": "Al(solid) + 4 CH4(g) + H2O(g) → Al(CH3CH(CH3)O)(CH3)* + 4 H2(g)", "rev-vdW-DF2": 0.2, "r²SCAN+rVV10": 0.37, "optB88-vdW": -0.04, "RPBE": 1.67, "range": "1.71 eV, 300% of their mean size (0.41 eV without RPBE)", "signs": "differ"}, "in_rev-vdW-DF2": {"bonded": "Al to 4 Al and 1 Ti; O to 1 Al", "bonds_to_the_slab_Å": {"Al1–Ti(s)": [2.72], "Al1–Al(s)": [2.82, 2.85, 3.04, 3.11], "O16–Al(s)": [1.88]}, "own_bonds_Å": {"Al1–C2": 1.98, "C6–C10": 1.52, "C10–C12": 1.52, "Al1–O16": 1.88, "C10–O16": 1.46}, "bader_charge_e": -0.47, "bader_charges_e": {"Al1": 1.22, "C2": -0.71, "C6": 0.03, "C10": 0.45, "C12": 0.02, "O16": -1.46}, "work_function_eV": {"clean": 4.3, "with_it": 3.88}, "d_band_centre_of_the_bonded_atoms_when_clean_eV": 1.23, "largest_move_of_a_slab_atom_Å": 0.14, "structure_Å": "Al1 0.00 0.00 1.44; C2 0.88 -0.62 3.10; H3 1.17 0.22 3.74; H4 1.79 -1.20 2.88; H5 0.22 -1.28 3.70; C6 -1.26 2.37 4.08; H7 -0.76 3.26 3.66; H8 -0.49 1.69 4.49; H9 -1.91 2.69 4.90; C10 -2.08 1.67 3.01; H11 -2.84 2.38 2.62; C12 -2.77 0.41 3.49; H13 -2.04 -0.32 3.88; H14 -3.34 -0.06 2.66; H15 -3.48 0.64 4.29; O16 -1.23 1.36 1.87; Ti(s) 0.01 -0.17 -1.27; Al(s) -1.37 -2.30 0.00; Al(s) 1.39 1.98 -0.06; Al(s) 1.38 -2.35 -0.05; Al(s) -1.45 2.02 0.11"}, "run_times": ["a search for a fragment's poses with the learned potential PET-MAD (100 atoms): 658 s on 16 vCPUs (AMD EPYC).", "relaxations with a learned potential, and not DFT (100 atoms): 26 s on one shared H100.", "rev-vdW-DF2 relaxation of a slab, 6 runs (84 to 100 atoms): 22 to 441 s each on 16 vCPUs (AMD EPYC, Intel Xeon).", "rev-vdW-DF2 single point on a slab, with a search for lower electronic states, 3 runs (84 to 100 atoms): 16 to 263 s each on 16 vCPUs (AMD EPYC).", "r²SCAN+rVV10 single point on a slab, with a search for lower electronic states, 2 runs (84 to 100 atoms): 87 to 114 s each on 16 vCPUs (AMD EPYC).", "optB88-vdW single point on a slab, with a search for lower electronic states, 2 runs (84 to 100 atoms): 23 to 41 s each on 16 vCPUs (AMD EPYC).", "RPBE single point on a slab, with a search for lower electronic states, 2 runs (84 to 100 atoms): 21 to 41 s each on 16 vCPUs (AMD EPYC, Intel Xeon).", "rev-vdW-DF2 force constants of an adsorbate by finite differences in the DFT code, 3 runs (100 atoms): 417 to 1,476 s each on 16 vCPUs (AMD EPYC, Intel Xeon)."]}